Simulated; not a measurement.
{"formula": "CsTlBr4", "space_group": "P2_12_12_1", "property": "refractive index and optical absorption", "method": {"name": "r²SCAN+rVV10 by independent particles, moved to HSE06's gap, without excitons, local fields, phonons or spin–orbit coupling", "program": "dft", "known_error": "In our tests on 54 crystals with direct gaps over 1.2 eV, it missed the refractive index measured below the gap by 3% on average, while Abbe numbers were about a quarter too high, and absorption near the edge was often only half the measured."}, "notes": ["If p, d or f levels of Tl form a band edge, spin–orbit coupling mixes them, which can brighten a weak or forbidden transition, though not one that parity forbids, and can shrink the spread between polarisations.", "The onsets share the error of HSE06's gap. In our tests on 150 semiconductors to which it gave 1 to 4 eV, HSE06 missed the measured gap by 0.3 eV on average, and was up to about 1 eV too narrow in ionic ones.", "The remaining notes are on the crystal's structure and ground state.", "The gap of a halide in r²SCAN+rVV10 is typically 25 to 35% too narrow, by our tests."], "caution": "Some of these results are doubtful; see the notes after them.", "values": {"refractive_index_at_long_wavelengths": 1.95, "electronic_permittivity": 3.82, "refractive_index_at_589_nm": 2.07, "refractive_index_at_589_nm_by_polarisation": {"along a": 2.06, "along b": 2.05, "along c": 2.08}, "birefringence_at_long_wavelengths": 0.031, "birefringence_at_589_nm": 0.03, "abbe_number": 8.9, "onset_of_direct_absorption_at_1_per_μm_eV": 2.9, "onset_above_band_gap_eV": 0.02, "onset_of_direct_absorption_at_10_per_μm_eV": 3.24, "direct_absorption_at_589_nm_per_μm": 0, "efficiency_of_an_ideal_solar_cell_0.5_μm_thick_by_direct_absorption_percent": 5.7}, "structure": {"cell": {"a": 6.71, "b": 7.519, "c": 17.479}, "sites": [["Cs", "4a", 0.0909, 0.0413, 0.3674], ["Tl", "4a", 0.0826, 0.033, 0.6308], ["Br", "4a", 0.042, 0.0371, 0.1575], ["Br", "4a", 0.0815, 0.3022, 0.9574], ["Br", "4a", 0.0808, 0.6046, 0.7382], ["Br", "4a", 0.0891, 0.3263, 0.5507]], "relaxed_in": "r²SCAN+rVV10", "starting_structure": "a calculated one from the Materials Project"}, "ground_state": {"method": "r²SCAN+rVV10", "program": "dft", "energy_above_hull_meV_per_atom": 4, "magnetic_order": "none"}, "notes_on_the_results": {"notes": ["Every transition is moved up by 0.74 eV, which makes the least direct gap 2.87 eV, as in HSE06. That is also its band gap.", "The transition across r²SCAN+rVV10's least direct gap, at Γ, is weak: its Kane energy 2|p|²/m is 0.98 eV, as a mean over polarisations (3.0 along a, 0.00 along b and 0.00 along c). That is summed over the 2 transitions within about 0.03 eV of the lowest. The first transition at that point whose mean Kane energy is 1 eV or more lies 2.30 eV higher.", "Some polarisation reaches 1 per μm at 2.87 eV, and at 3.09 eV all of them do, a spread of 0.22 eV. By axis, it is first reached at 2.87 eV along a, 2.99 eV along b and 3.09 eV along c.", "Up to 10 eV, the mean ε₂, smoothed by 0.1 eV, has peaks of 3.3 at 3.8 eV, 3.4 at 5.5 eV and 4.5 at 9.1 eV.", "Sunlight (AM1.5G) offers 2.6 mA/cm² above the band gap of 2.87 eV, of which a film 500 nm thick on a mirror, with no reflection at its front, absorbs 2.4. With only the radiative loss of a perfect absorber with that gap, a film's efficiency would be 5.7%.", "Spin–orbit coupling, which is left out, narrows the least direct gap by 0.09 eV, and may move the onsets by as much."]}, "run_times": {"this_property": ["HSE06 single point with band energies (24 atoms, 12 k-points, bands at 6 k-points): 52 s on 32 vCPUs (AMD EPYC).", "r²SCAN+rVV10 single point with independent-particle optics, 2 runs (24 atoms, 24 k-points): 29 s (1 k-point for the optics, 50 empty bands) and 8.3 min (149 empty bands, k·p interpolation between the k-points) on 16 vCPUs (AMD EPYC).", "Together these used 2.8 vCPU-hours."]}}